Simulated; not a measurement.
{"formula": "LaZn2InAl", "space_group": "I-4m2", "property": "plasma frequency and Fermi velocity", "method": {"name": "r²SCAN", "program": "The DFT code and BoltzTraP2 26.3.1", "known_error": "In our tests on 28 metals, its plasma frequencies missed the measured ones by 13% in the median and were mostly too high, most of all in the magnets Fe and FeSn, at 1.7 and 2.6 times the measured."}, "notes": ["BoltzTraP2 interpolated the bands from 444 irreducible k-points. The sums over the Fermi surface are at 300 K, without spin–orbit coupling. The plasma frequency is Drude's, unscreened. All electrons are taken to have one mean free path λ, which isn't calculated. Correlations that make electrons heavier are left out."], "values": {"plasma_frequency_eV": 4.45, "rms_fermi_velocity_1e5_m_per_s": 7.39, "resistivity_times_mean_free_path_1e-16_ohm_m2": 20.0, "lowest_plasma_frequency_eV": 3.21, "highest_plasma_frequency_eV": 4.95, "resistivity_times_mean_free_path_along_best_axis_1e-16_ohm_m2": 17.2, "resistivity_times_mean_free_path_along_worst_axis_1e-16_ohm_m2": 29.9}, "structure": {"cell": {"a": 4.336, "c": 11.247}, "sites": [["La", "2a", 0, 0, 0], ["Zn", "4e", 0, 0, 0.3919], ["In", "2c", 0, 0.5, 0.25], ["Al", "2d", 0, 0.5, 0.75]], "relaxed_in": "r²SCAN", "starting_structure": "a calculated one from the Open Quantum Materials Database"}, "ground_state": {"method": "r²SCAN", "program": "dft", "energy_above_hull_meV_per_atom": 16, "magnetic_order": "none"}, "notes_on_the_results": {"notes": ["The plasma frequency is 4.95 eV in the ab plane and 3.21 along c, with a root mean square of 4.45. On their own k-mesh, these sums have 0.29 states per eV and atom at the Fermi level.", "The resistivity times λ is 17.2 × 10⁻¹⁶ Ω m² in the ab plane and 29.9 along c, with a harmonic mean of 20.0."]}, "run_times": {"this_property": ["r²SCAN single point with band energies, 4 runs (5 atoms, 400 k-points): from 12 s (bands at 89 k-points) to 24 s (bands at 320 k-points) on 4 vCPUs (AMD EPYC), summing to 75 s.", "r²SCAN single point with band energies (5 atoms, 400 k-points, bands at 444 k-points): 10 s on 16 vCPUs (AMD EPYC).", "BoltzTraP2, band interpolation and Boltzmann transport, 3 runs (5 atoms, 3 bands): from 8 s (89 irreducible k-points) to 12 s (444 irreducible k-points) on 4 vCPUs (AMD EPYC), summing to 29 s.", "Together these used 9.6 vCPU-minutes."]}}